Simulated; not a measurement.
{"formula": "MnCoCuZn", "space_group": "F-43m", "property": "magnetic ground state among collinear orders", "method": {"name": "r²SCAN", "program": "dft", "known_error": "On metals of V to Ni other than oxides and halides in our tests, it told rightly whether a magnet has a net moment or is an antiferromagnet in 82 of 96, made strong magnets' net moments 14% too large on average, and gave moments to 13 of 22 that have no magnetic order. Its competing phases and elements may have used any of our builds. Put on one zero, their energies agreed within 0.13 meV per atom in nine of ten, but about one magnetic run in fifty ended in another state."}, "notes": ["The moments are spins alone, and a site's is that within a sphere whose radius is about 0.4 of its atom's shortest bond.", "The polarisation is averaged over about 0.1 eV.", "Moments that are too large can reverse the polarisation's sign, as they do in iron.", "r²SCAN puts the magnetic metals Cr, Fe and Co too low in energy beside many of their compounds, so one that has been made can seem unstable, most of all where that element is among its competing phases.", "In our tests r²SCAN made most magnetic metals' net moments too large, a few by over half. A weak moment can be several times too large, and even a large one may not be real."], "caution": "Some of these results are doubtful; see the notes after them.", "values": {"magnetic_order": "ferromagnetic", "kind_of_order_is_decided_in_this_method": true, "net_moment_μB_per_formula_unit": 5.08, "magnetisation_T": 1.2, "site_moments_μB": {"Mn": 3.55, "Co": 1.57, "Cu": 0.11, "Zn": -0.06}, "spin_polarisation_at_fermi_level_percent": 20, "list_of_orders": [{"order": "parallel spins", "energy_meV_per_magnetic_atom": 0}, {"order": "spins opposed in 1/4 of the Co–Mn pairs at 2.52 Å, none of the Mn–Mn pairs at 4.12 Å and half of the Co–Co pairs at 4.12 Å", "energy_meV_per_magnetic_atom": 62}, {"order": "spins opposed in 1/4 of the Co–Mn pairs at 2.52 Å, half of the Mn–Mn pairs at 4.12 Å and none of the Co–Co pairs at 4.12 Å", "energy_meV_per_magnetic_atom": 81}, {"order": "Co opposed to Mn (spins opposed in all of the Co–Mn pairs at 2.52 Å, none of the Mn–Mn pairs at 4.12 Å and none of the Co–Co pairs at 4.12 Å)", "energy_meV_per_magnetic_atom": 272}]}, "structure": {"cell": {"a": 5.818}, "sites": [["Mn", "4a", 0, 0, 0], ["Co", "4c", 0.25, 0.25, 0.25], ["Cu", "4d", 0.75, 0.75, 0.75], ["Zn", "4b", 0.5, 0.5, 0.5]], "relaxed_in": "r²SCAN", "starting_structure": "a calculated one from the Open Quantum Materials Database"}, "ground_state": {"method": "r²SCAN", "program": "dft", "energy_above_hull_meV_per_atom": 73}, "notes_on_the_results": {"notes": ["By their coarse meshes of k-points, the list's energies can be several meV off.", "This is the lowest state found from nine collinear starts. The list's distances and energies, per Mn or Co atom, are from rougher runs with fewer k-points, on the structure relaxed from parallel spins. With the two compared states relaxed and with the full k-points, the best other state of short period (spins opposed in 1/4 of the Co–Mn pairs at 2.52 Å, half of Mn–Mn at 4.12 Å and half of Co–Co at 4.12 Å) lies 105 meV per Mn or Co atom higher. An order that turns over less often, as with two layers up and two down, or unevenly, as with one spin in four, lies closer to parallel spins, at +62 meV per Mn or Co atom in the rougher runs, but isn't counted as the best other state. At least one more order whose period is longer than the shortest in its direction lies closer too, and isn't counted either. The list leaves out further states, from +101 up."]}}